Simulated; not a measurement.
{"material": "amorphous SiO₂/largely crystalline HfO₂ with an oxide layer of 50% Al and 50% La", "family": "dipole layers between amorphous silica and largely crystalline hafnia", "design": {"dopant": "Al", "codopant": "La", "share": 50}, "added_cations_1e14_per_cm2": {"Al": 3.63, "La": 3.63}, "method": "Learned potentials made this structure. NEP89 quenched the two films, and PET-MAD relaxed them, and then, with every mass set to 25 u, melted the middle of the stack at 5000 K, held it at 3200 K for 4.5 ps, cooled it to 1400 K in 9 ps and then to 100 K, and relaxed it. r²SCAN at 500 eV (PAW, Γ point, dipole correction) then relaxed it for up to 12 steps, towards 0.12 eV/Å. Atoms tagged 0 stayed where the potentials put them, and those tagged 2 moved as one body. The undoped stacks' and crystalline oxides' values were calculated beforehand in the DFT code, with the same PAW files. A threshold shift is the vacuum step of a blank, which is the same stack with a layer of HfO₂, less this stack's.", "check_against_measurements": "This method missed its check: for six elements, differences between mean shifts were 0.32 V off, where 0.25 was allowed and predicting no change gives 0.44. That supports a large change's direction, and not its size. The other quantities are unchecked. Measured with Al alone, in other stacks: +40 mV for each 10¹⁴/cm² (Suarez-Segovia et al., IEEE Electron Device Letters), and +0.12 V for 0.56 nm of its oxide (Zheng et al., IEEE Transactions on Electron Devices, 2022).", "limits": "There is no silicon channel, gate metal or fixed charge, and the layer was put at the interface by hand. The potentials have no explicit long-range electrostatics. PET-MAD's energies favour large dipoles more than r²SCAN's do, so it probably exaggerates differences between layers. The slab's free faces can set its gap. The melt's height is fixed by an assumed volume for each oxide, which the added thickness mostly repeats.", "note": "This is one small glass. Its step scatters from glass to glass by 0.6 to 1.2 V, depending on the layer, so only the mean of many is a prediction. A state's shares are as the DFT code divides it among the atoms, and another division would give other shares.", "zero_of_the_shifts": "The blank only adds HfO₂ to HfO₂, which should shift nothing, yet its vacuum step lies 0.26 ± 0.05 V from that of the stack with no layer, for an unknown cause. So the zero of these shifts is unsure by about that much, and those from the blank were mostly more negative than the measured ones.", "threshold_shift_of_all_cells_V": {"mean": -0.405, "standard_error": 0.08, "cells": 128, "mean_from_the_stack_with_no_layer": -0.14}, "r2SCAN": {"vacuum_step_hafnia_less_silica_eV": 0.267, "slab_gap_eV": 3.631, "highest_filled_state_shares": {"O": 0.95, "Si": 0.0, "Hf": 0.03, "Al": 0.01, "La": 0.01}, "lowest_empty_state_shares": {"O": 0.33, "Si": 0.12, "Hf": 0.01, "Al": 0.0, "La": 0.55}, "threshold_shift_V": -1.894, "largest_force_left_eV_per_angstrom": 0.114, "dopants": {"Al": {"effective_coordination_number": 3.95, "oxygen_bond_angstrom": 1.754, "share_of_its_oxygens_on_Si": 0.43, "share_of_its_oxygens_on_Hf": 0.43}, "La": {"effective_coordination_number": 4.72, "oxygen_bond_angstrom": 2.409, "share_of_its_oxygens_on_Si": 0.47, "share_of_its_oxygens_on_Hf": 0.53}}, "Si_O_Si_bridges": 41, "oxygens_on_one_Si": 14, "O_O_bonds": 0}, "structure_from_the_learned_potentials": {"cell_angstrom": [10.5, 10.5, 29.0], "elements": "O O O Si O Si Si Si O O O O O O Si O Si Si O O O O O O Si O Si O O Si Si Si O Si O O O Si Si O O O O O O O O Si O O O Si O Si O O O O O O Si O Si O Si O Si O Si O Si O O O O O O O Hf O O O O O O Hf Hf Hf O Hf O Hf O O Hf O O O O O O O O O O Hf O O Hf O O O O Hf O Hf Hf O O O O Hf O Hf O O Hf O O O Hf Hf O O Hf Hf Hf Hf O Hf Hf O O Hf O O O Al Al La O La O Al O O Al La O La O O O O", "tags": "10100011111111100111100011000101010111110011101110101110000000100111000011211211212212221111122212121121122211221111222221211221111121222221222111111111111111111111", "positions_angstrom": [[7.22, 5.592, 9.99], [4.009, 0.845, 5.784], [8.759, 3.108, 13.021], [4.506, 9.771, 5.898], [3.148, 3.468, 6.251], [2.521, 4.906, 6.847], [3.474, 4.894, 9.81], [8.551, 2.991, 9.171], [7.018, 7.481, 17.971], [0.793, 6.043, 12.773], [9.276, 2.733, 10.581], [10.208, 0.957, 12.479], [2.126, 5.223, 10.602], [7.75, 9.951, 12.508], [4.849, 1.754, 15.111], [4.399, 2.02, 8.144], [7.486, 9.611, 6.09], [5.36, 3.12, 8.907], [5.146, 9.257, 12.628], [9.576, 8.042, 12.702], [5.851, 9.682, 9.906], [7.993, 0.663, 5.949], [10.472, 0.589, 6.333], [8.596, 8.468, 5.676], [4.878, 10.034, 11.18], [5.724, 4.6, 8.227], [9.773, 7.464, 6.232], [3.448, 8.718, 5.187], [9.188, 4.302, 8.361], [0.705, 0.202, 13.542], [3.411, 1.947, 6.846], [9.767, 6.448, 12.929], [0.634, 7.739, 5.342], [9.954, 2.513, 12.06], [2.069, 1.305, 7.504], [1.599, 9.721, 12.567], [2.83, 7.434, 12.041], [8.403, 8.693, 11.758], [2.202, 5.917, 12.081], [6.88, 2.77, 9.485], [2.666, 6.396, 6.139], [0.243, 10.16, 8.729], [9.011, 8.765, 10.218], [4.278, 3.477, 10.12], [3.165, 5.026, 13.026], [9.349, 5.873, 6.159], [3.38, 9.589, 10.674], [2.154, 8.803, 11.367], [1.069, 8.246, 10.254], [8.902, 1.745, 8.227], [5.121, 1.093, 11.424], [9.834, 4.478, 6.872], [4.62, 5.901, 10.344], [7.451, 5.93, 11.549], [0.911, 3.188, 12.247], [1.863, 9.152, 7.028], [10.144, 7.732, 7.808], [6.03, 9.548, 5.317], [9.42, 3.087, 6.067], [0.948, 4.583, 7.021], [9.185, 1.55, 6.627], [3.348, 5.159, 8.205], [5.836, 5.908, 9.238], [7.209, 9.273, 7.653], [2.166, 7.961, 5.913], [7.201, 7.53, 11.8], [10.331, 8.666, 9.226], [9.027, 5.655, 11.708], [1.078, 0.036, 7.389], [4.611, 9.432, 7.496], [5.838, 8.989, 8.451], [5.655, 7.423, 8.839], [8.296, 3.617, 15.757], [5.794, 4.123, 20.184], [1.692, 4.292, 23.76], [4.091, 2.468, 13.829], [1.084, 7.629, 19.886], [4.131, 0.783, 23.81], [1.935, 2.482, 19.652], [2.234, 5.22, 17.871], [1.728, 2.546, 21.804], [6.118, 4.872, 17.51], [1.691, 0.792, 23.757], [6.944, 7.787, 23.761], [6.1, 9.899, 17.914], [5.569, 4.286, 22.287], [0.321, 4.289, 22.285], [8.237, 6.035, 23.385], [3.084, 3.991, 20.171], [6.833, 2.448, 19.792], [5.86, 7.844, 20.241], [2.549, 5.787, 19.794], [6.48, 8.69, 15.059], [4.134, 4.285, 23.811], [5.569, 0.784, 22.288], [9.382, 0.788, 23.813], [5.531, 0.984, 20.052], [1.73, 9.537, 21.803], [0.013, 9.878, 14.704], [9.385, 4.287, 23.81], [2.957, 0.736, 20.025], [3.326, 9.188, 18.608], [9.7, 2.54, 21.995], [1.323, 6.593, 15.568], [4.306, 6.048, 18.796], [8.235, 9.535, 23.386], [9.705, 9.54, 21.997], [4.452, 2.535, 21.997], [1.705, 9.668, 19.636], [2.623, 3.593, 15.861], [6.979, 6.038, 21.802], [9.703, 6.038, 21.991], [7.369, 2.357, 17.909], [0.83, 5.016, 16.487], [3.972, 0.764, 16.067], [2.162, 3.349, 13.833], [8.234, 2.537, 23.388], [4.454, 9.534, 21.995], [6.98, 9.532, 21.804], [6.944, 4.289, 23.758], [1.693, 7.786, 23.754], [7.331, 9.124, 19.629], [1.73, 6.034, 21.798], [2.033, 1.587, 16.57], [1.167, 10.414, 17.515], [4.454, 6.035, 21.994], [0.318, 0.791, 22.287], [8.127, 4.958, 19.414], [8.094, 0.596, 19.765], [0.52, 4.598, 20.101], [4.373, 0.317, 18.474], [4.142, 4.828, 17.015], [9.385, 7.785, 23.807], [0.444, 0.823, 20.065], [0.321, 7.786, 22.282], [5.572, 7.784, 22.288], [2.985, 6.034, 23.383], [2.984, 2.537, 23.386], [4.134, 7.784, 23.811], [9.67, 6.094, 19.507], [2.985, 9.534, 23.385], [6.977, 2.536, 21.805], [6.941, 0.786, 23.758], [6.338, 6.024, 19.272], [3.324, 2.134, 18.054], [8.624, 9.452, 17.125], [1.615, 1.353, 14.386], [6.936, 3.553, 16.733], [9.169, 4.115, 14.419], [6.168, 2.689, 12.414], [8.816, 7.875, 19.964], [9.37, 1.032, 17.991], [10.062, 6.144, 17.564], [6.974, 8.798, 16.792], [9.115, 5.892, 14.278], [0.783, 2.637, 17.779], [6.453, 9.861, 13.733], [5.022, 6.86, 13.679], [6.444, 5.162, 12.551], [0.109, 8.349, 16.344], [5.399, 3.027, 15.98], [4.411, 6.052, 15.571], [0.375, 3.871, 14.81], [6.107, 1.004, 14.34]]}, "structure_after_r2SCAN": {"cell_angstrom": [10.5, 10.5, 29.0], "elements": "O O O Si O Si Si Si O O O O O O Si O Si Si O O O O O O Si O Si O O Si Si Si O Si O O O Si Si O O O O O O O O Si O O O Si O Si O O O O O O Si O Si O Si O Si O Si O Si O O O O O O O Hf O O O O O O Hf Hf Hf O Hf O Hf O O Hf O O O O O O O O O O Hf O O Hf O O O O Hf O Hf Hf O O O O Hf O Hf O O Hf O O O Hf Hf O O Hf Hf Hf Hf O Hf Hf O O Hf O O O Al Al La O La O Al O O Al La O La O O O O", "tags": "10100011111111100111100011000101010111110011101110101110000000100111000011211211212212221111122212121121122211221111222221211221111121222221222111111111111111111111", "positions_angstrom": [[7.225, 5.589, 9.942], [4.009, 0.845, 5.784], [8.777, 3.123, 12.922], [4.506, 9.771, 5.898], [3.148, 3.468, 6.251], [2.521, 4.906, 6.847], [3.467, 4.902, 9.808], [8.538, 2.996, 9.154], [7.01, 7.379, 17.786], [0.804, 6.125, 12.706], [9.278, 2.718, 10.53], [10.2, 0.951, 12.397], [2.1, 5.268, 10.54], [7.726, 9.981, 12.403], [4.838, 1.706, 14.972], [4.399, 2.02, 8.144], [7.486, 9.611, 6.09], [5.345, 3.125, 8.91], [5.113, 9.313, 12.549], [9.554, 8.08, 12.636], [5.861, 9.699, 9.882], [7.993, 0.663, 5.949], [10.472, 0.589, 6.333], [8.596, 8.468, 5.676], [4.855, 10.092, 11.116], [5.708, 4.595, 8.205], [9.773, 7.464, 6.232], [3.448, 8.718, 5.187], [9.188, 4.302, 8.361], [0.692, 0.191, 13.459], [3.411, 1.947, 6.846], [9.774, 6.493, 12.858], [0.634, 7.739, 5.342], [9.979, 2.512, 11.99], [2.069, 1.305, 7.504], [1.59, 9.71, 12.493], [2.866, 7.456, 11.955], [8.379, 8.708, 11.69], [2.204, 5.956, 12.02], [6.873, 2.779, 9.461], [2.666, 6.396, 6.139], [0.243, 10.16, 8.729], [8.997, 8.761, 10.158], [4.258, 3.485, 10.106], [3.16, 5.032, 12.928], [9.349, 5.873, 6.159], [3.364, 9.642, 10.588], [2.17, 8.817, 11.297], [1.081, 8.236, 10.202], [8.902, 1.745, 8.227], [5.118, 1.152, 11.302], [9.834, 4.478, 6.872], [4.63, 5.894, 10.331], [7.469, 5.941, 11.498], [0.933, 3.188, 12.113], [1.863, 9.152, 7.028], [10.144, 7.732, 7.808], [6.03, 9.548, 5.317], [9.42, 3.087, 6.067], [0.948, 4.583, 7.021], [9.185, 1.55, 6.627], [3.348, 5.159, 8.205], [5.833, 5.903, 9.216], [7.209, 9.273, 7.653], [2.166, 7.961, 5.913], [7.186, 7.538, 11.728], [10.332, 8.664, 9.215], [9.052, 5.704, 11.624], [1.078, 0.036, 7.389], [4.611, 9.432, 7.496], [5.838, 8.989, 8.451], [5.655, 7.423, 8.839], [8.242, 3.619, 15.583], [5.79, 4.035, 19.99], [1.684, 4.206, 23.566], [4.106, 2.425, 13.681], [1.093, 7.547, 19.673], [4.123, 0.697, 23.616], [1.921, 2.441, 19.477], [2.246, 5.103, 17.732], [1.72, 2.46, 21.609], [6.114, 4.79, 17.373], [1.683, 0.706, 23.562], [6.936, 7.701, 23.567], [6.101, 9.816, 17.748], [5.561, 4.2, 22.093], [0.313, 4.203, 22.09], [8.229, 5.949, 23.19], [3.082, 3.927, 20.012], [6.844, 2.377, 19.607], [5.851, 7.776, 20.051], [2.573, 5.728, 19.63], [6.473, 8.641, 14.909], [4.126, 4.199, 23.617], [5.561, 0.698, 22.094], [9.374, 0.702, 23.618], [5.537, 0.914, 19.862], [1.722, 9.451, 21.608], [-0.0, 9.9, 14.638], [9.377, 4.201, 23.616], [2.955, 0.675, 19.836], [3.342, 9.108, 18.436], [9.692, 2.454, 21.8], [1.338, 6.529, 15.459], [4.316, 5.982, 18.635], [8.227, 9.449, 23.192], [9.697, 9.454, 21.803], [4.444, 2.449, 21.803], [1.72, 9.605, 19.454], [2.625, 3.542, 15.702], [6.971, 5.952, 21.607], [9.695, 5.952, 21.797], [7.344, 2.243, 17.706], [0.835, 4.936, 16.366], [3.965, 0.69, 15.884], [2.191, 3.327, 13.706], [8.226, 2.451, 23.193], [4.446, 9.448, 21.8], [6.972, 9.446, 21.609], [6.936, 4.203, 23.563], [1.685, 7.7, 23.56], [7.33, 9.045, 19.461], [1.722, 5.948, 21.604], [2.017, 1.508, 16.41], [1.19, 10.341, 17.353], [4.446, 5.949, 21.8], [0.31, 0.705, 22.093], [8.133, 4.845, 19.237], [8.101, 0.52, 19.586], [0.511, 4.471, 19.916], [4.375, 0.248, 18.308], [4.147, 4.743, 16.886], [9.377, 7.699, 23.613], [0.446, 0.761, 19.865], [0.313, 7.7, 22.088], [5.564, 7.698, 22.093], [2.977, 5.948, 23.189], [2.976, 2.45, 23.191], [4.126, 7.698, 23.617], [9.665, 5.982, 19.354], [2.977, 9.448, 23.191], [6.969, 2.449, 21.61], [6.933, 0.7, 23.563], [6.344, 5.952, 19.12], [3.306, 2.066, 17.868], [8.622, 9.353, 16.973], [1.631, 1.338, 14.24], [6.919, 3.486, 16.589], [9.176, 4.14, 14.308], [6.243, 2.681, 12.367], [8.788, 7.758, 19.788], [9.365, 0.947, 17.808], [10.061, 6.054, 17.409], [6.974, 8.708, 16.646], [9.121, 5.915, 14.193], [0.753, 2.58, 17.557], [6.45, 9.852, 13.632], [5.016, 6.878, 13.627], [6.48, 5.147, 12.491], [0.142, 8.267, 16.241], [5.374, 2.978, 15.84], [4.405, 5.992, 15.457], [0.374, 3.848, 14.652], [6.136, 0.99, 14.239]]}, "run_times": ["melt and quench of 2 cells with the learned potential PET-MAD, 64 runs (164 atoms): 2,289 to 4,539 s each on 4 vCPUs (AMD EPYC, Intel Xeon).", "r²SCAN relaxation, 128 runs (164 atoms): 127 to 995 s each on 16 vCPUs (AMD EPYC, Intel Xeon).", "HSE06 single point, 4 runs (164 atoms): 463 to 758 s each on 16 vCPUs (AMD EPYC)."]}